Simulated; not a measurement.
{"material": "amorphous SiO₂/largely crystalline HfO₂ with an oxide layer of 75% Sn and 25% C", "family": "dipole layers between amorphous silica and largely crystalline hafnia", "design": {"dopant": "C", "codopant": "Sn", "share": 75}, "added_cations_1e14_per_cm2": {"C": 1.81, "Sn": 5.44}, "method": "Learned potentials made this structure. NEP89 quenched the two films, and PET-MAD relaxed them, and then, with every mass set to 25 u, melted the middle of the stack at 5000 K, held it at 3200 K for 4.5 ps, cooled it to 1400 K in 9 ps and then to 100 K, and relaxed it. r²SCAN at 500 eV (PAW, Γ point, dipole correction) then relaxed it for up to 12 steps, towards 0.12 eV/Å. Atoms tagged 0 stayed where the potentials put them, and those tagged 2 moved as one body. The undoped stacks' and crystalline oxides' values were calculated beforehand in the DFT code, with the same PAW files. A threshold shift is the vacuum step of a blank, which is the same stack with a layer of HfO₂, less this stack's. In trials with C alone, no chain of bonds joined the silica to the hafnia in 12 of 16 cells. The shift of such a cell is that of two separate faces with the oxide between them, and not of a bonded gate stack. About half of the carbon was free CO₂.", "check_against_measurements": "This method missed its check: for six elements, differences between mean shifts were 0.32 V off, where 0.25 was allowed and predicting no change gives 0.44. That supports a large change's direction, and not its size. The other quantities are unchecked. No measured shift was compared for C. No measured shift was compared for Sn.", "limits": "There is no silicon channel, gate metal or fixed charge, and the layer was put at the interface by hand. The potentials have no explicit long-range electrostatics. PET-MAD's energies favour large dipoles more than r²SCAN's do, so it probably exaggerates differences between layers. The slab's free faces can set its gap. The melt's height is fixed by an assumed volume for each oxide, which the added thickness mostly repeats.", "note": "This is one small glass. Its step scatters from glass to glass by 0.6 to 1.2 V, depending on the layer, so only the mean of many is a prediction. A state's shares are as the DFT code divides it among the atoms, and another division would give other shares.", "zero_of_the_shifts": "The blank only adds HfO₂ to HfO₂, which should shift nothing, yet its vacuum step lies 0.26 ± 0.05 V from that of the stack with no layer, for an unknown cause. So the zero of these shifts is unsure by about that much, and those from the blank were mostly more negative than the measured ones. This layer's mean shift is negative from the blank and positive from the stack with no layer, so the calculation doesn't show which way it moves a threshold.", "threshold_shift_of_all_cells_V": {"mean": -0.036, "standard_error": 0.083, "cells": 109, "mean_from_the_stack_with_no_layer": 0.243}, "r2SCAN": {"vacuum_step_hafnia_less_silica_eV": -1.07, "slab_gap_eV": 3.107, "highest_filled_state_shares": {"Si": 0.0, "O": 0.95, "Hf": 0.03, "Sn": 0.01, "C": 0.0}, "lowest_empty_state_shares": {"Si": 0.04, "O": 0.57, "Hf": 0.05, "Sn": 0.33, "C": 0.01}, "threshold_shift_V": -0.556, "largest_force_left_eV_per_angstrom": 1.573, "dopants": {"C": {"effective_coordination_number": 2.91, "oxygen_bond_angstrom": 1.286, "share_of_its_oxygens_on_Si": 0.0, "share_of_its_oxygens_on_Hf": 0.5}, "Sn": {"effective_coordination_number": 5.06, "oxygen_bond_angstrom": 2.024, "share_of_its_oxygens_on_Si": 0.36, "share_of_its_oxygens_on_Hf": 0.5}}, "Si_O_Si_bridges": 41, "oxygens_on_one_Si": 14, "O_O_bonds": 0}, "structure_from_the_learned_potentials": {"cell_angstrom": [10.5, 10.5, 30.0], "elements": "Si Si O O Si O O Si O Si Si Si O O O O Si Si O O O O Si O O O O O Si O Si O O O O O Si O Si O Si O O O O O O O O O Si O Si Si Si Si O Si O O O O O Si Si O O O O O O Si O O O O O O Hf O O O O O Hf O O Hf O Hf O O Hf O O O Hf Hf O Hf Hf O O Hf O O O O Hf Hf O Hf Hf Hf O O O O Hf O O O O O O O Hf O Hf Hf O O Hf O O O O Hf Hf Hf O Hf O O Sn O O Sn C O O O O Sn O O O Sn C Sn O O O O Sn O O O", "tags": "100111101110010111010010101001011010100111000111111010001110000100111010112212212112222221111121121222211212222121211112221111112122212121211122111111111111111111111111", "positions_angstrom": [[10.239, 6.122, 16.74], [10.06, 7.42, 6.587], [2.42, 7.739, 7.726], [3.548, 8.045, 10.037], [0.539, 1.646, 15.292], [0.585, 3.501, 9.667], [6.052, 5.545, 10.588], [6.4, 3.985, 7.134], [5.436, 10.182, 10.819], [2.106, 1.722, 12.466], [4.312, 3.014, 13.802], [7.18, 6.887, 6.281], [9.618, 8.591, 7.639], [8.182, 1.201, 13.863], [2.889, 2.609, 8.65], [0.677, 9.44, 9.982], [0.478, 3.738, 11.263], [7.273, 4.611, 9.953], [6.654, 5.325, 6.191], [0.354, 5.311, 11.566], [2.307, 5.9, 5.93], [6.117, 7.909, 5.55], [4.737, 4.993, 11.404], [0.992, 3.598, 7.124], [4.067, 4.036, 10.304], [8.722, 7.001, 5.721], [9.779, 7.596, 10.903], [6.251, 1.048, 8.697], [8.091, 9.01, 8.004], [3.642, 1.717, 13.005], [3.432, 8.661, 8.576], [1.981, 0.817, 11.086], [1.141, 1.394, 13.812], [0.709, 1.144, 8.571], [6.97, 3.89, 16.976], [4.889, 4.062, 7.703], [9.462, 6.132, 11.44], [2.571, 5.163, 8.404], [4.986, 8.916, 6.175], [1.688, 8.029, 11.954], [1.594, 0.182, 9.582], [10.091, 9.686, 12.453], [0.806, 8.001, 5.683], [0.138, 6.085, 7.348], [6.625, 2.439, 6.552], [7.694, 0.776, 11.295], [7.084, 3.232, 10.75], [2.05, 6.227, 19.208], [9.81, 2.845, 11.873], [8.626, 5.392, 10.283], [3.224, 7.693, 11.582], [2.778, 10.134, 8.568], [0.312, 8.725, 11.386], [1.266, 2.675, 8.458], [3.678, 4.028, 8.77], [6.469, 0.862, 7.073], [3.696, 6.165, 11.775], [5.562, 9.381, 12.263], [0.388, 7.567, 17.068], [7.447, 4.266, 8.333], [7.717, 10.283, 7.017], [4.834, 8.659, 7.782], [3.55, 8.438, 5.489], [6.77, 0.211, 10.045], [1.484, 5.181, 7.178], [7.299, 7.582, 7.767], [1.823, 3.239, 12.011], [7.74, 9.521, 9.479], [9.689, 2.371, 15.635], [5.354, 0.035, 6.148], [4.161, 8.634, 12.497], [2.321, 7.546, 6.111], [5.527, 2.252, 19.277], [7.863, 9.492, 18.803], [3.74, 4.363, 24.46], [6.185, 7.857, 24.508], [7.882, 0.778, 20.805], [6.505, 6.105, 22.696], [7.622, 0.857, 22.976], [5.492, 8.228, 17.19], [3.784, 6.102, 22.5], [10.285, 7.723, 20.085], [5.077, 7.78, 20.687], [9.039, 9.605, 22.499], [7.622, 4.356, 22.982], [8.993, 7.858, 24.457], [3.739, 0.858, 24.451], [2.373, 7.854, 22.978], [6.18, 0.853, 24.501], [1.318, 4.244, 19.027], [3.068, 3.641, 14.611], [10.491, 0.84, 20.558], [6.498, 7.949, 19.273], [6.75, 0.954, 16.675], [8.986, 0.859, 24.452], [5.441, 9.916, 19.341], [3.807, 9.56, 20.414], [10.287, 6.105, 24.085], [10.342, 4.39, 20.587], [2.374, 4.356, 22.982], [5.038, 9.603, 24.079], [6.504, 2.607, 22.694], [1.259, 9.606, 22.698], [7.849, 6.803, 14.465], [2.533, 4.334, 17.479], [6.184, 4.352, 24.511], [4.841, 5.498, 15.883], [9.032, 2.61, 22.5], [5.036, 6.104, 24.087], [2.37, 0.857, 22.98], [3.783, 2.613, 22.501], [9.127, 6.01, 20.233], [7.625, 7.855, 22.981], [3.906, 2.712, 20.362], [1.254, 6.105, 22.691], [6.954, 8.528, 12.171], [2.514, 2.383, 19.031], [7.872, 7.874, 20.862], [9.332, 2.535, 20.368], [8.991, 4.363, 24.457], [3.786, 9.603, 22.495], [1.253, 2.606, 22.69], [0.066, 2.62, 18.683], [10.131, 5.403, 18.248], [2.602, 4.326, 20.833], [4.993, 4.578, 20.008], [9.276, 9.624, 20.29], [7.623, 3.778, 13.946], [10.286, 9.605, 24.087], [3.721, 6.174, 20.337], [0.935, 7.853, 24.507], [0.929, 0.857, 24.509], [5.035, 2.606, 24.086], [7.462, 6.11, 18.992], [0.934, 4.353, 24.508], [7.821, 4.259, 20.771], [3.742, 7.856, 24.45], [7.559, 2.644, 15.584], [10.284, 2.606, 24.084], [1.299, 8.092, 18.706], [5.465, 2.359, 14.76], [6.71, 4.09, 18.938], [6.509, 9.604, 22.688], [9.032, 6.107, 22.499], [5.029, 0.304, 15.444], [8.01, 2.439, 18.847], [5.782, 6.84, 14.37], [1.168, 0.915, 18.592], [4.449, 7.58, 17.548], [2.509, 9.807, 18.852], [3.139, 0.873, 20.971], [5.908, 10.298, 13.568], [8.331, 8.639, 14.603], [2.688, 5.186, 15.776], [4.733, 6.698, 18.508], [1.349, 1.024, 16.495], [4.963, 4.09, 12.743], [8.194, 9.882, 13.065], [4.753, 6.334, 14.924], [7.958, 2.567, 12.388], [8.776, 6.171, 16.055], [10.499, 9.786, 18.609], [3.27, 7.736, 17.162], [3.556, 6.641, 14.529], [6.821, 0.772, 18.737], [2.545, 7.983, 20.85], [0.726, 5.392, 15.664], [8.728, 6.182, 12.859]]}, "structure_after_r2SCAN": {"cell_angstrom": [10.5, 10.5, 30.0], "elements": "Si Si O O Si O O Si O Si Si Si O O O O Si Si O O O O Si O O O O O Si O Si O O O O O Si O Si O Si O O O O O O O O O Si O Si Si Si Si O Si O O O O O Si Si O O O O O O Si O O O O O O Hf O O O O O Hf O O Hf O Hf O O Hf O O O Hf Hf O Hf Hf O O Hf O O O O Hf Hf O Hf Hf Hf O O O O Hf O O O O O O O Hf O Hf Hf O O Hf O O O O Hf Hf Hf O Hf O O Sn O O Sn C O O O O Sn O O O Sn C Sn O O O O Sn O O O", "tags": "100111101110010111010010101001011010100111000111111010001110000100111010112212212112222221111121121222211212222121211112221111112122212121211122111111111111111111111111", "positions_angstrom": [[10.91, 6.565, 16.47], [10.06, 7.42, 6.587], [2.42, 7.739, 7.726], [3.613, 8.01, 10.008], [1.674, 2.054, 14.988], [0.573, 3.537, 9.643], [6.074, 5.552, 10.561], [6.4, 3.985, 7.134], [5.494, 10.097, 10.737], [2.437, 1.642, 12.194], [4.478, 2.869, 13.659], [7.18, 6.887, 6.281], [9.618, 8.591, 7.639], [8.252, 1.213, 13.775], [2.889, 2.609, 8.65], [0.688, 9.373, 9.882], [0.523, 3.611, 11.25], [7.275, 4.586, 9.951], [6.654, 5.325, 6.191], [0.32, 5.115, 11.791], [2.307, 5.9, 5.93], [6.117, 7.909, 5.55], [4.779, 4.954, 11.367], [0.992, 3.598, 7.124], [4.141, 3.964, 10.291], [8.722, 7.001, 5.721], [9.953, 7.414, 10.784], [6.251, 1.048, 8.697], [8.091, 9.01, 8.004], [4.023, 1.768, 12.542], [3.432, 8.661, 8.576], [2.127, 0.7, 10.931], [1.73, 1.186, 13.59], [0.709, 1.144, 8.571], [7.997, 4.493, 16.567], [4.889, 4.062, 7.703], [9.541, 6.068, 11.549], [2.571, 5.163, 8.404], [4.986, 8.916, 6.175], [1.789, 7.964, 11.904], [1.581, 0.14, 9.5], [10.258, 9.539, 12.366], [0.806, 8.001, 5.683], [0.138, 6.085, 7.348], [6.625, 2.439, 6.552], [7.75, 0.774, 11.238], [7.017, 3.196, 10.748], [3.09, 6.643, 18.759], [9.926, 2.565, 11.763], [8.628, 5.246, 10.503], [3.312, 7.622, 11.527], [2.778, 10.134, 8.568], [0.439, 8.586, 11.258], [1.266, 2.675, 8.458], [3.678, 4.028, 8.77], [6.469, 0.862, 7.073], [3.674, 6.073, 11.712], [5.644, 9.269, 12.133], [1.368, 7.855, 16.668], [7.447, 4.266, 8.333], [7.717, 10.283, 7.017], [4.834, 8.659, 7.782], [3.55, 8.438, 5.489], [6.793, 0.199, 9.988], [1.484, 5.181, 7.178], [7.299, 7.582, 7.767], [1.945, 3.145, 11.853], [7.818, 9.529, 9.492], [10.754, 2.755, 15.217], [5.354, 0.035, 6.148], [4.305, 8.496, 12.444], [2.321, 7.546, 6.111], [6.527, 2.74, 18.963], [8.859, 9.981, 18.44], [4.781, 4.802, 24.09], [7.226, 8.296, 24.137], [8.907, 1.255, 20.429], [7.546, 6.544, 22.325], [8.663, 1.296, 22.605], [6.003, 9.432, 16.451], [4.825, 6.541, 22.129], [11.298, 8.124, 19.679], [6.098, 8.163, 20.287], [10.08, 10.044, 22.128], [8.664, 4.795, 22.611], [10.034, 8.296, 24.086], [4.78, 1.297, 24.08], [3.415, 8.293, 22.607], [7.222, 1.292, 24.13], [2.235, 4.698, 18.776], [2.994, 3.256, 14.462], [11.491, 1.263, 20.165], [7.539, 8.459, 18.983], [7.63, 1.434, 16.409], [10.028, 1.298, 24.082], [6.451, 10.384, 19.032], [4.786, 9.988, 20.062], [11.328, 6.544, 23.714], [11.295, 4.841, 20.27], [3.415, 4.795, 22.611], [6.08, 10.042, 23.709], [7.545, 3.046, 22.323], [2.3, 10.045, 22.327], [8.12, 7.19, 14.567], [2.906, 4.625, 16.97], [7.225, 4.791, 24.141], [5.11, 5.216, 15.471], [10.074, 3.049, 22.129], [6.077, 6.543, 23.717], [3.412, 1.296, 22.61], [4.824, 3.052, 22.13], [10.07, 6.461, 19.891], [8.666, 8.294, 22.611], [4.878, 3.17, 20.004], [2.296, 6.544, 22.32], [7.092, 8.516, 12.101], [3.468, 2.863, 18.701], [8.899, 8.344, 20.488], [10.287, 2.99, 19.983], [10.032, 4.802, 24.087], [4.828, 10.042, 22.124], [2.295, 3.045, 22.32], [1.006, 3.052, 18.366], [10.893, 5.849, 17.964], [3.626, 4.8, 20.478], [5.895, 5.1, 19.37], [10.339, 10.007, 19.91], [8.158, 3.851, 13.854], [11.327, 10.043, 23.716], [4.687, 6.633, 19.978], [1.976, 8.292, 24.137], [1.971, 1.296, 24.138], [6.077, 3.044, 23.716], [8.334, 6.589, 18.674], [1.975, 4.792, 24.137], [8.789, 4.652, 20.346], [4.784, 8.295, 24.079], [8.762, 3.068, 15.523], [11.326, 3.045, 23.714], [2.303, 8.518, 18.255], [5.607, 2.284, 14.646], [7.68, 4.566, 18.553], [7.551, 10.043, 22.317], [10.074, 6.546, 22.128], [6.61, 0.508, 14.994], [8.977, 2.84, 18.356], [6.087, 6.95, 14.488], [2.152, 1.352, 18.286], [5.156, 8.54, 16.956], [3.494, 10.275, 18.518], [4.174, 1.321, 20.578], [5.842, 10.306, 13.368], [8.158, 9.153, 14.546], [2.855, 5.173, 15.219], [5.769, 7.745, 17.847], [2.319, 1.362, 16.248], [5.027, 4.173, 12.803], [8.391, 9.946, 12.72], [5.068, 6.265, 14.801], [8.065, 2.605, 12.287], [9.385, 6.988, 16.03], [11.498, 10.177, 18.224], [3.947, 8.474, 16.658], [3.891, 6.694, 14.368], [7.798, 1.242, 18.559], [3.555, 8.41, 20.458], [0.955, 5.642, 15.199], [8.918, 6.494, 12.975]]}, "run_times": ["melt and quench of 2 cells with the learned potential PET-MAD, 64 runs (168 atoms): 2,251 to 5,944 s each on 4 vCPUs (AMD EPYC, Intel Xeon).", "r²SCAN relaxation, 119 runs (168 atoms): 182 to 920 s each on 16 vCPUs (AMD EPYC, Intel Xeon).", "HSE06 single point, 4 runs (168 atoms): 528 to 928 s each on 16 vCPUs (AMD EPYC, Intel Xeon)."]}